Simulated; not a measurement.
{"formula": "SrAu2Ge2", "space_group": "P4/nmm", "property": "relaxed structure and formation energy", "method": {"name": "r²SCAN", "program": "our DFT code", "known_error": "On alloys and other crystals with few anions or none in our tests, it missed measured formation enthalpies by 0.05 eV per atom and volumes by 1.5% on average. Its competing phases and elements may have used any of our builds. Put on one zero, their energies agreed within 0.13 meV per atom in nine of ten, but about one magnetic run in fifty ended in another state."}, "notes": ["A learned potential took the relaxation's first steps, and DFT finished it. No distortion of lower symmetry was looked for, except any that an order of spins or orbitals brings, so the crystal may be unstable against one.", "The values with spin–orbit coupling rest on a further run, with no atom moved. All the others leave it out. In our tests on six compounds, our DFT code and VASP differed by 0.01 eV per atom on average in the coupling's effect on the formation energy.", "The hull is built from a list of measured and predicted phases of these elements, in the same method. Most of those were relaxed by a learned potential and then loosely by DFT, which in a few left the potential's cell as it was.", "In our tests the cohesive energies of 22 transition metals missed by 0.4 eV per atom on average, and a compound carries its elements' errors in proportion.", "The states at the Fermi level are averaged over about 0.1 eV.", "A label such as Au1 counts that element's sites, in the structure's order.", "The formation energy is relative to fcc Sr (ferromagnetic in r²SCAN, unlike the real metal; the moments lower that metal by about 8 meV per Sr atom), fcc Au and diamond Ge."], "values": {"formation_energy_eV_per_atom": -0.51, "energy_above_hull_meV_per_atom": 0, "cohesive_energy_eV_per_atom": 3.79, "band_gap_eV": 0.0, "states_at_fermi_level_per_eV_per_atom": 0.35, "unenhanced_sommerfeld_coefficient_mJ_per_K2_per_mol_of_atoms": 0.84, "density_g_per_cm3": 9.68, "volume_Å3_per_atom": 21.51, "magnetic_order": "none", "formation_energy_with_spin_orbit_eV_per_atom": -0.529, "band_gap_with_spin_orbit_eV": 0.0, "states_at_fermi_level_with_spin_orbit_per_eV_per_atom": 0.34, "dimensions_of_bonding": 3, "is_polar": false, "nearest_neighbours_Å": {"Au–Ge": 2.55, "Sr–Ge": 3.41}, "neighbours": {"Sr": "8 Ge (4 at 3.41 and 4 at 3.52 Å) and 8 Au (4 at 3.44 and 4 at 3.45 Å) [1 more Ge at 4.02 Å]", "Au1": "4 Ge at 2.64 Å, 4 Au at 3.18 Å and 4 Sr at 3.45 Å", "Au2": "5 Ge (1 at 2.55 and 4 at 2.64 Å) and 4 Sr at 3.44 Å", "Ge1": "4 Au at 2.64 Å, 4 Ge at 3.18 Å and 4 Sr at 3.52 Å [distorted cuboctahedron]", "Ge2": "5 Au (1 at 2.55 and 4 at 2.64 Å) and 4 Sr at 3.41 Å [1 more Sr at 4.02 Å]"}, "lowest_mixture_of_other_formulas": [{"formula": "Sr3Au4Ge4", "space_group": "Immm", "share_of_atoms": 0.44, "formation_energy_eV_per_atom": -0.649, "structure_is_from": "OQMD"}, {"formula": "SrAu3Ge", "space_group": "P4/nmm", "share_of_atoms": 0.4, "formation_energy_eV_per_atom": -0.554, "structure_is_from": "the Materials Project"}, {"formula": "Ge", "share_of_atoms": 0.16}], "energy_above_that_mixture_meV_per_atom": -3}, "measured": ["Measured on SrAu2Ge2 (ThCr2Si2 type, I4/mmm): density 9.89 g/cm³ (X-ray density, X-ray diffraction).", "Measured on SrGe2Au2 (I4/mmm): volume 21.05 Å³/atom (diffraction)."], "structure": {"origin_choice": 2, "cell": {"a": 4.492, "c": 10.66}, "sites": [["Sr", "2c", 0.25, 0.25, 0.2462], ["Au", "2a", 0.75, 0.25, 0], ["Au", "2c", 0.25, 0.25, 0.6301], ["Ge", "2b", 0.75, 0.25, 0.5], ["Ge", "2c", 0.25, 0.25, 0.8692]], "relaxed_in": "r²SCAN", "before_relaxation": {"source": "a calculated one from the Open Quantum Materials Database", "space_group": "P4/nmm", "origin_choice": 2, "cell": {"a": 4.567, "c": 10.661}, "sites": [["Sr", "2c", 0.25, 0.25, 0.2467], ["Au", "2a", 0.75, 0.25, 0], ["Au", "2c", 0.25, 0.25, 0.6293], ["Ge", "2b", 0.75, 0.25, 0.5], ["Ge", "2c", 0.25, 0.25, 0.8697]]}}, "notes_on_the_results": {"notes": ["Another structure of this formula, a measured one (COD 7209408) in space group I4/mmm, lies 4 meV per atom below the crystal, which counts as a tie, and has nearly the same volume.", "The relaxed crystal is itself among the listed phases, one built by analogy with a form of SrAu₂Sn₂.", "No lower state came from starting with parallel spins."]}, "run_times": {"relaxation_and_ground_state": ["The learned potential PET-MAD, first guess at the structure, which DFT may not use (10 atoms): 16 s on 4 vCPUs (AMD EPYC).", "Our DFT code, r²SCAN single point, 5 runs (10 atoms): from 9 s (144 k-points, light settings) to 19 s (384 k-points) on 4 vCPUs (AMD EPYC), summing to 70 s.", "Our DFT code, r²SCAN relaxation (10 atoms, 192 k-points, 5 steps): 10 s on 16 vCPUs (AMD EPYC).", "Our DFT code, r²SCAN single point with band energies (10 atoms, 216 k-points, bands at 121 k-points): 14 s on 16 vCPUs (AMD EPYC).", "Our DFT code, r²SCAN single point with density of states (10 atoms, 147 k-points, 1,176-point k-mesh for the density of states): 7 s on 16 vCPUs (AMD EPYC).", "Our DFT code, r²SCAN+SOC single point with density of states (10 atoms, 147 k-points, 1,176-point k-mesh for the density of states): 39 s on 16 vCPUs (AMD EPYC).", "Together these used 24 vCPU-minutes."]}}